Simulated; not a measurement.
{"formula": "TlAgV2O6", "space_group": "C2/c", "property": "electronic permittivity and Born charges", "method": {"name": "HSE06 perturbation theory, with the ions held, on the structure from r²SCAN", "program": "dft", "known_error": "In our tests of HSE06 on 19 crystals without moments, the electronic permittivity was typically 2% from the measured one, and at worst 35% too low."}, "notes": ["The indices and the reflectance, at normal incidence, hold well below the gap and above the vibrations, and the polarisability is by Clausius and Mossotti's relation. A single permittivity is a mean over directions, and the single index and the reflectance follow from the mean electronic permittivity. The principal indices are listed lowest first, and the birefringence is their spread.", "Tensors have x along a and y in the plane of a and b, and a Born tensor is that of the atom at its site's listed position, with a row for each direction of the field. An element's sites are numbered in the structure's order.", "The structure's stability wasn't tested in HSE06.", "The values leave out spin–orbit coupling.", "The remaining notes are on the crystal's structure and ground state.", "r²SCAN puts Cu's and Ag's filled d levels too high, so such a compound's gap is typically 0.8 to 1.5 eV too narrow, and can close."], "structure": {"cell": {"a": 10.743, "b": 10.184, "c": 5.839, "beta": 103.48}, "sites": [["Tl", "4e", 0, 0.2142, 0.25], ["Ag", "4e", 0, 0.6063, 0.25], ["V", "8f", 0.2139, 0.0822, 0.7834], ["O", "8f", 0.127, 0.4234, 0.1501], ["O", "8f", 0.1553, 0.0115, 0.0198], ["O", "8f", 0.1628, 0.2339, 0.7308]], "relaxed_in": "r²SCAN", "starting_structure": "a measured one from the Crystallography Open Database"}, "values": {"electronic_permittivity": 4.18, "refractive_index": 2.04, "principal_refractive_indices": [2.004, 2.02, 2.107], "birefringence": 0.102, "reflectance_below_the_gap": 0.118, "electronic_polarisability_Å3_per_formula_unit": 19.1, "electronic_permittivity_tensor": [[4.26, 0, 0.21], [0, 4.08, 0], [0.21, 0, 4.19]], "born_charges_e": [{"site": "Tl", "mean": 1.85, "tensor": [[1.9, 0, 0.15], [0, 2.02, 0], [0.13, 0, 1.64]]}, {"site": "Ag", "mean": 1.42, "tensor": [[1.56, 0, 0.18], [0, 1.51, 0], [0.2, 0, 1.2]]}, {"site": "V", "mean": 4.15, "tensor": [[3.75, -0.74, -0.12], [0.48, 3.75, -0.02], [-0.17, -0.1, 4.95]]}, {"site": "O1", "mean": -1.77, "tensor": [[-3.15, -0.18, -0.43], [-0.32, -1.12, -0.1], [-0.54, 0.02, -1.04]]}, {"site": "O2", "mean": -2.39, "tensor": [[-1.19, -0.36, 0.75], [-0.44, -1.86, 1.65], [0.82, 1.87, -4.12]]}, {"site": "O3", "mean": -1.63, "tensor": [[-1.14, 1.37, -0.37], [0.72, -2.54, 0.32], [-0.27, 0.51, -1.21]]}]}, "ground_state": {"method": "r²SCAN", "program": "dft", "energy_above_hull_meV_per_atom": 0, "magnetic_order": "none"}, "run_times": {"this_property": ["HSE06 single point (20 atoms, 18 k-points): 23 s on 16 vCPUs (AMD EPYC).", "HSE06 DFPT permittivity and Born charges with their ground state (20 atoms, 18 k-points, further k-points of its own for the field's response): 1.9 min on 16 vCPUs (AMD EPYC).", "Together these used 37 vCPU-minutes."]}}